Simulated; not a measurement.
{"formula": "Sr2V2O7", "space_group": "C2/m", "property": "point defect", "of": {"defect": "O vacancy", "site": ["O", "2c", 0, 0, 0.5]}, "method": {"name": "HSE06 supercell at one k-point, with the atoms held where r²SCAN left them after a search in PBEsol, and corrected for its size", "program": "VASP 6.6.1, with our DFT code for the band gap and the permittivities, and pydefect 0.10.1 for the correction", "known_error": "Seven anion vacancies' levels were 0.5 eV from measured ones on average."}, "notes": ["Only the nearest neighbours are listed, so longer bonds may be left out.", "In such a compound of V, HSE06's gap may be too wide as well as too narrow, and the levels' depths err with it.", "The remaining notes are on the crystal's structure and ground state.", "In our tests on thirteen oxides of pentavalent V, the gap in r²SCAN was from 13% narrower than the measured one to 30% wider, and more often wider."], "caution": "Some of these results are doubtful; see the notes after them.", "structure": {"cell": {"a": 7.604, "b": 9.711, "c": 4.994, "beta": 101.29}, "sites": [["Sr", "4g", 0, 0.3012, 0], ["V", "4i", 0.2186, 0, 0.4168], ["O", "2c", 0, 0, 0.5], ["O", "4i", 0.3717, 0, 0.7096], ["O", "8j", 0.2408, 0.143, 0.2331]], "relaxed_in": "r²SCAN", "starting_structure": "a calculated one from the Alexandria database"}, "values": {"host_band_gap_eV": 4.89, "stable_charges": [2, 1, 0], "further_charges_may_be_stable": true, "transition_levels": [{"charges": "+2/+1", "above_valence_band_eV": 3.65, "below_conduction_band_eV": 1.25}, {"charges": "+1/0", "above_valence_band_eV": 4.26, "below_conduction_band_eV": 0.63}]}, "ground_state": {"method": "r²SCAN", "program": "our DFT code", "energy_above_hull_meV_per_atom": 26, "magnetic_order": "none"}, "notes_on_the_results": {"notes": ["Charges from +2 to 0 were calculated, in a supercell of 55 atoms whose images lie 9.7 Å apart. There, at one mean-value k-point, away from Γ, VASP relaxed ten defect structures with PBEsol, and then, with r²SCAN, the best at each charge that the defect held. A relaxation stops, often at its first step in the second functional, once it is predicted to gain under 4 meV more in the first or 8 meV in the second, and that gain is counted. One that runs out of steps may have up to 50 meV left. The size correction (after Kumagai and Oba) uses a static permittivity of 7.9 to 9.2 by axis. Of two sites it is on the one that is lowest at a charge of +2, by 1.59 eV in PBEsol. Its other charges were started only there, and on another site its levels may differ.", "VASP then ran HSE06 on four of the defect's structures and on the perfect cell, with the atoms held. Those are the states that were stable in r²SCAN or might become so, and the hybrid hasn't tested any other charge. The valence-band top is the perfect cell's highest level, moved by r²SCAN's step from its k-point to the true top, and the gap of 4.9 eV is HSE06's by our DFT code.", "As the Fermi level rises through the gap, the defect's charge goes from +2 to +1, then 0. (+2/+1) lies 3.65 eV above the valence-band top and 1.25 eV below the conduction-band bottom. (+1/0) lies 4.26 eV above the valence-band top and 0.63 eV below the conduction-band bottom. No negative state was found to be stable in the gap.", "Counting from the valence-band top, the study from r²SCAN's energies, in the same gap, has (+2/+1) at 3.41 eV; (+1/0) unsettled at 4.43 eV. That study's energy at a charge of +1 isn't plain r²SCAN's, whose self-interaction tends to spread a carrier. The trapped electron's energy is taken from its orbital, as calculated in the same structure without that carrier.", "At a charge of +2, one V atom nearby moves 1.0 Å away from the site, and then has 4 O at 1.68 to 1.86 Å, while one other V atom moves 1.0 Å away from the site. At a charge of +1, with one unpaired electron and 79% of the atoms' spin on one V, one V atom nearby moves 1.0 Å away from the site, and then has 4 O at 1.69 to 1.84 Å, while one other V atom moves 1.0 Å away from the site. At a charge of 0, its 2 nearest V (at first 1.79 Å away) move about 0.2 Å inwards.", "At a charge of +1, HSE06 leaves a force of 2.4 eV/Å, net of any in the perfect cell, on an atom, so that state might gain up to some tenths of an eV by relaxing. With self-interaction taken out, the study in r²SCAN traps an electron 1.48 eV from the conduction-band bottom, at a charge of +1. Methods can differ by half an eV or more on such a carrier, even on one structure.", "It didn't settle on every site, so a lower one may have been missed. No run was made at a negative charge, since the search stops where PBEsol shows no level of the defect's own for more electrons, so such a state isn't ruled out.", "The remaining notes are on the crystal's structure and ground state.", "The crystal lies 26 meV per atom above another structure of this formula, in space group P4_1."]}, "run_times": {"this_property": ["Our DFT code, r²SCAN single point (11 atoms, 48 k-points): 9 s on 4 vCPUs (AMD EPYC).", "Our DFT code, HSE06 single point with band energies (11 atoms, 36 k-points, bands at 4 k-points): 41 s on 16 vCPUs (AMD EPYC).", "Our DFT code, r²SCAN single point with band energies (11 atoms, 135 k-points, bands at 4 k-points): 10 s on 4 vCPUs (AMD EPYC).", "Our DFT code, r²SCAN DFPT Γ-point phonons, permittivity and Born charges with their ground state (11 atoms, 48 k-points, further k-points of its own for the field's response): 23 s on 16 vCPUs (AMD EPYC).", "pydefect, finite-size charge corrections, 14 runs: 2 to 3 s each on 4 vCPUs, summing to 30 s.", "Its runs, timed or not, include those on the perfect crystal, and the semilocal search for the defect's structures."]}}